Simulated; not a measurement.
{"formula": "BaMgF4", "space_group": "Cmc2_1", "property": "relaxed structure and ground state", "method": {"name": "r²SCAN", "program": "VASP 6.6.1", "in_general": "The crystal is relaxed with density functional theory in VASP, a plane-wave PAW code, using r²SCAN, a meta-GGA functional, with spin. DFT starts from a learned potential's guess (PET-MAD or PET-OMat) where that lies near the starting structure, and from the starting structure too where the guess goes far. A few collinear magnetic orders are tried wherever a moment survives, and the relaxation keeps the starting symmetry unless such an order lowers it. All this is at 0 K, for perfectly ordered crystals, without zero-point energy, spin–orbit coupling, a Hubbard U or long-range dispersion forces. VASP gives the energies, forces and stresses, and our own optimiser moves the atoms and the cell, with the stress corrected for the finite cutoff."}, "structure": {"cell": {"a": 4.119, "b": 14.456, "c": 5.811}, "sites": [["Ba", "4a", 0, 0.1476, 0], ["Mg", "4a", 0, 0.4141, 0.0358], ["F", "4a", 0, 0.0789, 0.544], ["F", "4a", 0, 0.3042, 0.233], ["F", "4a", 0, 0.3329, 0.7719], ["F", "4a", 0, 0.4759, 0.344]], "relaxed_in": "r²SCAN", "starting_structure": "a measured one from the Crystallography Open Database", "before_relaxation": {"space_group": "Cmc2_1", "cell": {"a": 4.127, "b": 14.515, "c": 5.82}, "sites": [["Ba", "4a", 0, 0.1483, 0], ["Mg", "4a", 0, 0.4145, 0.0342], ["F", "4a", 0, 0.0789, 0.5434], ["F", "4a", 0, 0.3045, 0.2297], ["F", "4a", 0, 0.3347, 0.7692], ["F", "4a", 0, 0.4755, 0.345]]}}, "values": {"volume_Å3_per_atom": 14.42, "density_g_per_cm3": 4.56, "formation_energy_eV_per_atom": -4.036, "cohesive_energy_eV_per_atom": 5.22, "band_gap_eV": 8.02, "least_direct_gap_eV": 8.05, "magnetic_order": "none"}, "measured": ["Measured at 250 K: a = 4.127 Å, b = 14.515 Å and c = 5.820 Å (Posse et al., Acta Crystallographica B, 2009; COD 2104451). The relaxed volume is 0.8% smaller. In the measured cell, the relaxed fractional coordinates put every atom within 0.03 Å of its measured place."], "notes_on_the_results": {"notes": ["Relaxed BaMgF₄: space group Cmc2_1, 12 atoms in the primitive cell, 14.42 Å³ per atom, 4.56 g/cm³", "Neighbours: Ba has 11 F at 2.61 to 3.31 Å [2 more F at 3.79 Å]. Mg has 6 F at 1.93 to 2.06 Å [MgF₆ octahedron, angles 81 to 99°]. F1 has 2 Mg at 2.06 Å (174° apart) and 3 Ba (1 at 2.83, 1 at 3.28 and 1 at 3.31 Å). F2 has 1 Mg at 1.96 Å and 3 Ba (1 at 2.64 and 2 at 2.67 Å). F3 has 1 Mg at 1.93 Å and 3 Ba (2 at 2.61 and 1 at 2.99 Å). F4 has 2 Mg at 1.94 and 2.00 Å (152° apart) and 2 Ba at 2.87 Å. The shortest Ba–Mg distance is 3.51 Å and Mg–Mg 3.82 Å.", "Formation energy: −4.036 eV per atom, from bcc Ba (space group Im-3m), hcp Mg (space group P6_3/mmc) and F₂ molecules.", "Magnetism: no moments survive from a start with parallel spins.", "Band gap (r²SCAN): 8.02 eV, indirect, from a point near k = (0.46, 0.02, 0) to Γ. The least direct gap is 8.05 eV, at Γ. Here k is in the reciprocal axes of the conventional cell."]}, "run_times": {"this_calculation": ["VASP, r²SCAN single point, 2 runs (12 atoms): 2.3 min (36 k-points, spin-polarised, light settings) and 2.7 min (144 k-points) on 4 vCPUs.", "The learned potential PET-OMat, finite-difference Hessian to precondition DFT's relaxation (12 atoms): 11 s on 4 vCPUs (AMD EPYC).", "VASP, r²SCAN relaxation (12 atoms, 36 k-points, 3 steps): 3.5 min on 4 vCPUs (Intel Xeon).", "VASP, r²SCAN single point with band energies (12 atoms, 48 k-points, bands at 119 k-points): 9.6 min on 4 vCPUs (AMD EPYC).", "Together these used 73 vCPU-minutes."]}}